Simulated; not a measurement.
{"formula": "Tl2H2Se", "space_group": "C2/m", "property": "refractive index and optical absorption", "method": {"name": "r²SCAN+rVV10 by independent particles, moved to HSE06's gap, without excitons, local fields, phonons or spin–orbit coupling", "program": "dft", "known_error": "In our tests on 54 crystals with direct gaps over 1.2 eV, it missed the refractive index measured below the gap by 3% on average, while Abbe numbers were about a quarter too high, and absorption near the edge was often only half the measured."}, "notes": ["Local fields would lower the index and the absorption most for light polarised perpendicular to its layers. In our tests on four layered semiconductors, that index less the one within the layers was 0.2 to 0.6 too high, so a large birefringence may be half the real one, and a small one many times too small or of the wrong sign. If p, d or f levels of Tl form a band edge, spin–orbit coupling mixes them, which can shrink the spread between polarisations.", "The onsets share the error of HSE06's gap. In our tests on 56 compounds of Tl, Pb or Bi, HSE06 without spin–orbit coupling missed the measured gap by 0.5 eV on average, and was usually too wide.", "Coordinates of k are in the reciprocal axes of the conventional cell.", "The remaining notes are on the crystal's structure and ground state.", "Without spin–orbit coupling, a narrow gap in r²SCAN+rVV10 of a compound of Sb, Te, Hg or Tl can be too wide as well as too narrow.", "With spin–orbit coupling a gap in r²SCAN+rVV10 is usually too narrow, so it needn't be nearer the real one than the gap without."], "caution": "Some of these results are doubtful; see the notes after them.", "structure": {"cell": {"a": 7.239, "b": 4.181, "c": 9.579, "beta": 102.77}, "sites": [["Tl", "4i", 0.2768, 0, 0.8092], ["H", "4i", 0.4714, 0, 0.528], ["Se", "2a", 0, 0, 0]], "relaxed_in": "r²SCAN+rVV10", "starting_structure": "a calculated one from the Alexandria database"}, "values": {"refractive_index_at_long_wavelengths": 2.49, "electronic_permittivity": 6.19, "refractive_index_at_589_nm": 2.94, "refractive_index_at_589_nm_by_polarisation": {"nearly perpendicular to the ab plane": 2.66, "along b": 3.05, "at 7° from a": 3.08}, "birefringence_at_long_wavelengths": 0.159, "birefringence_at_589_nm": 0.425, "abbe_number": null, "onset_of_direct_absorption_at_1_per_μm_eV": 1.98, "onset_above_band_gap_eV": 0.7, "onset_of_direct_absorption_at_10_per_μm_eV": 3.01, "direct_absorption_at_589_nm_per_μm": 3.4, "efficiency_of_an_ideal_solar_cell_0.5_μm_thick_by_direct_absorption_percent": 13.3}, "ground_state": {"method": "r²SCAN+rVV10", "program": "dft", "energy_above_hull_meV_per_atom": 65, "magnetic_order": "none"}, "notes_on_the_results": {"notes": ["Every transition is moved up by 0.27 eV, which makes the least direct gap 1.95 eV, as in HSE06. The band gap in HSE06 is 1.29 eV, and without phonons nothing is absorbed between the two.", "The transition across r²SCAN+rVV10's least direct gap, at the zone-boundary point k = (1, 0, −0.5), is allowed: its Kane energy 2|p|²/m is 1.35 eV, as a mean over polarisations.", "Some polarisation reaches 1 per μm at 1.96 eV, and at 2.40 eV all of them do, a spread of 0.45 eV. The first polarisation lies at 4° from a and the last nearly perpendicular to the ab plane, 89° apart.", "Up to 9 eV, the mean ε₂, smoothed by 0.1 eV, has peaks of 16 at 4.6 eV and 3.2 at 7.8 eV.", "Light of 589 nm lies above the direct gap, so the index there is the real part of a complex one, which we haven't tested and which can change fast with the wavelength. The mean index rises by 0.1218 from 656 to 486 nm, for an Abbe number of 15.9, which doesn't count, since the crystal absorbs at or near those wavelengths.", "Sunlight (AM1.5G) offers 36.1 mA/cm² above the band gap of 1.29 eV, of which a film 500 nm thick on a mirror, with no reflection at its front, absorbs 14.9 by direct transitions. With only the radiative loss of a perfect absorber with that gap, a film's efficiency would be 13.3%. With so indirect a gap a real film also absorbs with a phonon's help, as silicon does, and could be far more efficient.", "Spin–orbit coupling, which is left out, narrows the least direct gap by 0.16 eV, and may move the onsets by as much. The absorption at 589 nm could then be much stronger."]}, "run_times": {"this_property": ["HSE06 single point (5 atoms, 120 k-points): 22 s on 16 vCPUs (Intel Xeon).", "r²SCAN+rVV10 single point with independent-particle optics (5 atoms, 128 k-points, 32-point k-mesh for the optics, 48 bands, k·p interpolation between the k-points): 65 s on 4 vCPUs (Intel Xeon).", "r²SCAN+rVV10 single point with independent-particle optics (5 atoms, 128 k-points, 1 k-point for the optics, 10 empty bands): 24 s on 4 vCPUs (Intel Xeon).", "Together these used 12 vCPU-minutes."]}}